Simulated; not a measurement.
{"formula": "K2Ag2US4", "space_group": "C2/m", "property": "band gap", "method": {"name": "HSE06, without phonons or spin–orbit coupling", "program": "dft", "known_error": "We have no test on such magnets, and in our tests on four magnetic dioxides of actinides HSE06 missed the measured gap by 0.3 eV on average."}, "notes": ["The least direct gap is taken within one spin.", "Spin–orbit coupling, which is left out, splits a partly filled f shell, and may change this gap markedly.", "Coordinates of k are in the reciprocal axes of the conventional cell.", "The remaining notes are on the crystal's structure and ground state.", "A partly filled 5f shell has several states in r²SCAN, and a calculation can end in one that is up to 0.1 eV per atom above the lowest, with another gap and another ranking of the magnetic orders.", "The ground state's moments on uranium are the spins alone, without the orbital moments that spin–orbit coupling brings. The real moments on uranium, and their order, may be quite different, or they may vanish.", "r²SCAN puts the filled 5f levels of uranium too high and the empty ones too low, so the real gap may be much wider than r²SCAN's.", "r²SCAN can choose the wrong magnetic order, or give one to a crystal that really has none."], "caution": "The crystal's structure or ground state is in some doubt; see the notes after the results.", "structure": {"cell": {"a": 14.337, "b": 4.156, "c": 9.178, "beta": 127.07}, "sites": [["K", "4i", 0.3671, 0, 0.2857], ["Ag", "4i", 0.3131, 0, 0.6283], ["U", "2a", 0, 0, 0], ["S", "4i", 0.0739, 0, 0.3569], ["S", "4i", 0.3526, 0, 0.9349]], "relaxed_in": "r²SCAN", "starting_structure": "a calculated one, made by putting other elements into a structure from the Materials Project or the Crystallography Open Database and relaxing it with the learned potential PET-OMat"}, "values": {"band_gap_eV": 2.26, "gap_type": "indirect", "valence_top_at": "Γ", "conduction_bottom_at": "zone-boundary point k = (0.5, 0.5, −0.5)", "least_direct_gap_eV": 2.44, "least_direct_gap_at": "zone-boundary point k = (1, 0, −0.5)", "band_gap_with_spin_orbit_eV": null}, "ground_state": {"method": "r²SCAN", "program": "dft", "energy_above_hull_meV_per_atom": 0, "band_gap_eV": 0.59, "band_gap_with_spin_orbit_eV": 0.44, "magnetic_order": "ferromagnetic", "kind_of_order_is_decided_in_this_method": false}, "notes_on_the_results": {"notes": ["Both edges belong to the majority spin.", "HSE06 with spin–orbit coupling isn't set up here for magnets. The change that the coupling makes in r²SCAN would leave a gap of 2.12 eV, but what it does to this partly filled shell there needn't hold in HSE06.", "The remaining notes are on the crystal's structure and ground state.", "The magnetic order is undecided, since the states that were compared may fill their orbitals differently."]}, "run_times": {"this_property": ["HSE06 single point with band energies, 2 runs (9 atoms, 45 k-points, bands at 5 k-points, spin-polarised): 6.0 to 7.9 min each on 16 vCPUs.", "PBEsol+U single point, 3 runs (9 atoms, 16 k-points, spin-polarised): 9 to 47 s each on 4 vCPUs (Intel Xeon 6975P-C), summing to 67 s.", "PBEsol+U search for the lowest filling of the orbitals (9 atoms, 16 k-points, spin-polarised, light settings): 3.1 min on 4 vCPUs (Intel Xeon 6975P-C).", "Together these used 4.0 vCPU-hours."]}}